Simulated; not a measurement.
{"material": "amorphous Ta₅₈Ga₄₂ oxide", "nominal_atomic_percent": {"Ga": 13.64, "O": 67.53, "Ta": 18.83}, "how_its_cells_were_made": "The learned potential PET-MAD-S 1.6 cooled 6 melts of about 98 atoms (starting temperature 4000 to 4300 K) at 88 to 95 K/ps, with its pressure corrected to DFT's, to 45% of their starting temperature, and then to 300 K in a few ps. VASP, in r²SCAN+rVV10 without spin, then relaxed each glass's atoms and volume at 0 K. Springs kept the hot anions from pairing. So fast a quench leaves more disorder than a real glass has, and the composition may really crystallise or unmix.", "cells": 6, "density": {"method": "The volume that VASP's r²SCAN+rVV10 gave after the learned potential's quench.", "known_error": "It was 4% from the measured density (root mean square) in 45 oxide glasses and dense films.", "g_per_cm3": 6.71}, "thermal_conductivity": {"method": "Calculated by the harmonic theory of Allen and Feldman, in r²SCAN+rVV10 without spin, by our plane-wave PAW DFT code. That relaxed each cell's atoms again at its volume, to 0.003 eV/Å, and found its force constants by perturbation theory, at 500 eV and Γ. They were interpolated to 4×4×4 wavevectors, with the long-ranged forces of the Born charges. A mode's diffusivity sums its couplings to the others by the heat flux, and we gave that sum's delta function a Gaussian's standard deviation of 1.1 meV, which is four spacings of the lower half of the modes. The modes have Bose–Einstein statistics, and the structure is frozen at every temperature. Anharmonicity, the long free paths of sound waves, any electrons' heat and a film's interfaces are left out.", "known_error": "It usually reads low, and it failed its check on films. For about 55 bulk oxide glasses at room temperature, it gave a median 0.8 of the measured value, and 0.65 to 1.1 for eight in ten. About a quarter of those were measured as diffusivities, which we multiplied by our own heat capacities. For 19 oxide and nitride films the median was 0.8 too, but that range was 0.5 to 1.6, and it predicted the changes between one laboratory's films no better than assuming none. In–Zn and In–Ga–Zn oxides read 0.45 to 0.75, and no oxide of Hf or Zr could be checked. Other temperatures are nearly unchecked, and the cold values can be much lower still, as Si₃N₄'s was at 100 K.", "numerical_tests": "In tests on three to fourteen oxide cells each, other k-points, a higher cutoff or HSE06 moved the value at 300 K by under 2%. Twice the atoms moved Al₂O₃'s by 2%, and SiO₂'s by −1 ± 8%. VASP's force constants, with our own sum, agreed within 3% in two cells.", "cautions": ["Some of these results are doubtful; see the notes after them."], "at_300_k_w_per_m_k": 0.672, "its_standard_error_over_the_cells": 0.01, "by_cell_at_300_k_w_per_m_k": {"1": 0.687, "2": 0.652, "3": 0.688, "4": 0.701, "5": 0.631, "6": 0.675}, "thermal_diffusivity_at_300_k_mm2_per_s": 0.296, "by_temperature_w_per_m_k": {"100 K": 0.357, "150 K": 0.477, "200 K": 0.562, "250 K": 0.625, "300 K": 0.672, "400 K": 0.734, "500 K": 0.771, "600 K": 0.794}, "notes_on_the_results": {"cautions": ["In cell 6, some interpolated modes away from Γ are imaginary, and are left out."]}}, "minimum_thermal_conductivity": {"method": "Cahill and Pohl's formula, for comparison, with the speeds of sound from Voigt's averages of VASP's r²SCAN+rVV10 elastic constants. For those a learned potential proposed how the ions follow a strain.", "known_error": "For about 75 oxides and nitrides, the value at 300 K was a median 1.0 times the measured one, and 0.7 to 1.6 for eight in ten. Such cells' Young's moduli average about a fifth under the measured ones, so the speeds are probably a tenth low.", "longitudinal_and_transverse_speeds_km_per_s": [4.25, 2.34], "at_300_k_w_per_m_k": 0.81, "at_high_temperature_w_per_m_k": 0.88}, "thermodynamics": {"method": "Our harmonic sums over the same r²SCAN+rVV10 modes of our DFT code, at constant volume.", "known_error": "They weren't checked against measurements. They leave out anharmonicity, expansion, the glass transition and the configurational entropy.", "heat_capacity_j_per_g_k": {"100 K": 0.147, "150 K": 0.215, "200 K": 0.268, "250 K": 0.308, "300 K": 0.338, "400 K": 0.379, "500 K": 0.403, "600 K": 0.418}, "vibrational_entropy_at_300_k_j_per_k_and_mole_of_atoms": 20.1, "zero_point_energy_mev_per_atom": 71.8}, "vibrations": {"method": "Our sums over the same harmonic r²SCAN+rVV10 modes and Allen–Feldman diffusivities of our DFT code, with the cells pooled. A participation ratio is 1 where all atoms share a mode's energy equally.", "known_error": "They weren't checked against measurements. In four cells of various glasses, VASP's wavenumbers agreed within about 5 cm⁻¹ (root mean square). So small a cell describes the lowest band poorly, and overstates a localised mode's participation ratio.", "columns": ["per cent of the modes", "their mean diffusivity in mm²/s", "per cent of the conductivity at 300 K", "their mean participation ratio at Γ", "per cent of the infrared intensity at Γ, by the Born charges of every cell"], "by_wavenumber_per_cm": {"0 to 100": [10.5, 0.488, 23.4, 0.25, 0.8], "100 to 200": [18.3, 0.332, 26.6, 0.37, 4.4], "200 to 300": [16.7, 0.289, 19.7, 0.39, 11.9], "300 to 400": [12.9, 0.24, 11.3, 0.34, 13.2], "400 to 500": [11.2, 0.169, 6.0, 0.24, 11.9], "500 to 600": [8.9, 0.177, 4.2, 0.17, 18.3], "600 to 700": [7.3, 0.233, 3.6, 0.18, 18.6], "700 to 800": [5.5, 0.303, 2.9, 0.2, 10.9], "800 to 900": [4.7, 0.271, 1.7, 0.16, 6.4], "900 to 1000": [3.7, 0.133, 0.5, 0.09, 3.3], "1000 to 1100": [0.4, 0.061, 0.0, 0.05, 0.3]}}, "dielectric_response": {"method": "Perturbation theory in r²SCAN+rVV10 by our DFT code, on a shifted 2×2×2 mesh, with the ions' part from the harmonic modes at Γ. One soft mode can dominate that part in a cell, so these are medians over every cell.", "known_error": "These weren't themselves checked against measurements. In 356 oxide cells both constants were a median 2% above those of a method in VASP, whose static constant erred by about 25% against measured oxides. That one was 1.6 to 1.8 times too high for five of nine films with much La or Zr, and only 0.4 to 0.6 of the four highest measured constants, those of Nb₂O₅, SrTa₂O₆, LaLuO₃ and a bismuth borate.", "electronic_dielectric_constant": 3.9, "static_dielectric_constant": 16.0, "mean_born_charges_e": {"Ga": 3.26, "O": -2.25, "Ta": 5.75}}, "run_times": ["r²SCAN+rVV10 relaxation, perturbation theory with a field and Allen–Feldman sums in our DFT code, 6 runs (98 to 99 atoms): 544 to 672 s each on 16 vCPUs (AMD EPYC)."]}